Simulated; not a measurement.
{"formula": "Zr2CO", "space_group": "R3m", "property": "surface energy and work function", "of": {"face": "(0 1 -1 2)", "terminations": ["Zr, with C at 0.47 Å, Zr at 0.97 Å and O at 1.39 Å beneath it as cut", "O, with Zr at 0.41 Å beneath it as cut"]}, "method": {"name": "r²SCAN on a slab", "program": "dft", "known_error": "In our r²SCAN tests, work functions were 0.2 eV too low on average and up to 0.7 (37 faces of 16 crystals), and five elements' mean surface energies within 21% of measurement; compounds' are untested."}, "notes": ["The surface stress is rough: in our test on one face of a metal, it went from 0.8 to 1.9 N/m with the mesh and the thickness.", "The slab's two sides differ, so its energy and stress are their means, and any pair of numbers is in the order of the terminations.", "The slab is bare and stoichiometric. A learned potential (PET-OMat) chose its cut and starting positions, from which r²SCAN relaxed it, with its middle held. A reconstruction may have been missed, and no other thickness was tried."], "structure": {"cell": {"a": 3.226, "c": 17.039}, "sites": [["Zr", "3a", 0, 0, 0], ["Zr", "3a", 0, 0, 0.1832], ["C", "3a", 0, 0, 0.5883], ["O", "3a", 0, 0, 0.7611]], "relaxed_in": "r²SCAN", "starting_structure": "a calculated one from the Alexandria database", "slab": {"atoms": 24, "thickness_A": 15.9, "surface_cell": {"a": 3.23, "b": 5.98, "gamma": 90.0}}}, "values": {"mean_surface_energy_J_per_m2": 1.84, "work_function_eV": [4.06, 2.57], "mean_tensile_surface_stress_averaged_over_directions_N_per_m": -0.1, "outer_atoms_move_out_from_slab_middle_A": [{"Zr": -0.23}, {"O": -0.45}]}, "ground_state": {"method": "r²SCAN", "program": "dft", "energy_above_hull_meV_per_atom": 85, "magnetic_order": "none"}, "notes_on_the_results": {"notes": ["The cut breaks 20.7 Zr–Zr (3.16 to 3.23 Å), 10.4 Zr–C (2.23 to 2.29 Å) and 10.4 Zr–O (2.40 to 2.46 Å) bonds per nm², for the two new faces together.", "The remaining notes are on the crystal's structure and ground state.", "Another structure of this formula, one built by analogy with a form of Zr₆C₃O₂N, in space group R-3m, lies 58 meV per atom below the crystal."]}, "run_times": {"this_property": ["The learned potential PET-OMat, first guess at the structure, which DFT may not use (4 atoms): 6 s on 4 vCPUs (Intel Xeon).", "The learned potential PET-OMat, screening and relaxations of candidate slabs, 3 runs (at most 112 atoms): from 65 s (1 face) to 2.0 min (12 faces) on 16 vCPUs (AMD EPYC), summing to 4.2 min.", "r²SCAN relaxation in a fixed cell, 3 runs (cell with vacuum): from 6 s (12 atoms, 144 k-points, 5 steps) to 74 s (24 atoms, 84 k-points, 7 steps) on 16 vCPUs, summing to 2.1 min.", "r²SCAN single point, 4 runs: from 18 s (12 atoms, 289 k-points, cell with vacuum) to 1.9 min (4 atoms, 4,250 k-points) on 4 vCPUs (Intel Xeon), summing to 5.0 min.", "r²SCAN single point, 2 runs (24 atoms, 170 k-points, cell with vacuum): 17 to 87 s each on 16 vCPUs.", "Together these used 2.5 vCPU-hours.", "These runs were for 3 cuts of its faces together."]}}